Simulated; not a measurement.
{"formula": "Ru2Rh", "space_group": "Cmcm", "property": "Mössbauer parameters", "of": {"nucleus": "99Ru"}, "method": {"name": "r²SCAN", "program": "dft", "known_error": "In our tests its isomer shifts missed 11 measured ones by 0.06 mm/s on average, of a range of 1.9."}, "notes": ["The parameters are for atoms at rest. Velocities are for the γ ray of 89.4 keV. The coupling is eQVzz, for the excited level's tabulated quadrupole moment Q of +231 mb (Stone, IAEA, INDC(NDS)-0833, 2021). A site's number counts its element's sites in the structure's order.", "The isomer shift is against Ru metal, from the density at the nucleus by a straight line that is fitted to the measured shifts of 11 sites. Four of those are complex ions, which we calculated in salts of our own choice. We haven't compared this nucleus's calculated couplings with measured ones."], "structure": {"cell": {"a": 2.702, "b": 14.081, "c": 4.277}, "sites": [["Ru", "4c", 0, 0.1141, 0.25], ["Ru", "4c", 0, 0.776, 0.25], ["Rh", "4c", 0, 0.4442, 0.25]], "relaxed_in": "r²SCAN", "starting_structure": "a calculated one from the Alexandria database"}, "values": {"sites": {"Ru1": {"isomer_shift_mm_per_s": -0.02, "quadrupole_coupling_mm_per_s": -0.04, "Vzz_1e21_V_per_m2": -0.53, "asymmetry": 0.18, "Vzz_axis": "along b"}, "Ru2": {"isomer_shift_mm_per_s": 0.02, "quadrupole_coupling_mm_per_s": -0.04, "Vzz_1e21_V_per_m2": -0.51, "asymmetry": 0.42, "Vzz_axis": "along c"}}, "mean_isomer_shift_mm_per_s": 0.0}, "ground_state": {"method": "r²SCAN", "program": "dft", "energy_above_hull_meV_per_atom": 7, "magnetic_order": "none"}, "notes_on_the_results": {"notes": ["At Ru2, a coarser mesh of k-points changes the quadrupole coupling by 0.01 mm/s.", "By Löwdin's projections, Ru1's d orbitals hold 7.17 electrons, and dxy + dx²−y² − (dxz + dyz)/2 − dz² is −0.02, with z along the axis of Vzz; Ru2's d orbitals hold 7.17 electrons, and dxy + dx²−y² − (dxz + dyz)/2 − dz² is +0.03, with z along the axis of Vzz. These counts move charge from anions to cations, so they compare only between sites with like neighbours, and to about 0.03 electron. A positive imbalance makes Vzz more positive, but uneven p orbitals, which aren't counted, often outweigh it.", "The remaining notes are on the crystal's structure and ground state.", "The crystal lies 7 meV per atom above another structure of this formula, one from Alexandria in space group Cmcm too but with its atoms arranged differently."]}, "run_times": {"this_property": ["r²SCAN single point with electric field gradients (6 atoms, 4,680 k-points): 17 s on 16 vCPUs (AMD EPYC).", "r²SCAN single point with electric field gradients (6 atoms, 2,250 k-points): 35 s on 4 vCPUs (AMD EPYC).", "r²SCAN single point (6 atoms, 1,080 k-points): 23 s on 4 vCPUs (AMD EPYC).", "Together these used 8.4 vCPU-minutes."]}}